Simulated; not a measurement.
{"guest": "F", "face": "NiSi(010)", "about": "F on the face and between the atoms under it. That bears on whether it gathers at the face of a growing film of NiSi, or is buried in it. The face was cut from the crystal with a = 5.16, b = 3.36, c = 5.60 Å, with Ni and Si outermost.", "coverage": "6 F atoms in the cell, or 10.4 on each nm². One goes under the face while the others stay on their sites.", "method": "Plane-wave PAW DFT in VASP 6.6.1, with its usual datasets at 450 eV. rev-vdW-DF2 made the structures, from the proposals of the learned potential PET-MAD. RPBE, BEEF-vdW and r²SCAN+rVV10 are single points on those, with all lengths scaled to each one's own lattice. The face is an ideal one, in a small cell with no other defect, and energies are electronic unless they say otherwise. The slab is Ni28Si28, 10.0 Å thick with its lowest 16 atoms held, in a cell of 0.58 nm² by 23.6 Å. Its k-mesh is 3×3 for structures and 5×5 for energies, which are extrapolated from a Gaussian smearing of 0.2 eV, and have a dipole correction. The slab's runs have no spin, and each state was tested for a magnet from one start in rev-vdW-DF2. Against rev-vdW-DF2's, lengths are +1.0% in RPBE, +0.5% in BEEF-vdW, -0.8% in r²SCAN+rVV10. A depth is measured from the surface that a ball of radius 4 Å traces as it rolls over the film's nuclei. An atom is on the face where that is negative, shallow down to 2.15 Å, and deep from there to 4.3 Å.", "search": "PET-MAD relaxed 64 layers on the lone atom's sites, and DFT 3 of them. The layer is the lowest whose atoms all stay apart and on the face. It was then lowered by 1 move of a single atom to a better site on the face. The atom that goes under is PET-MAD's most weakly bound, among those whose removal moves no other by over 0.9 Å, if there are any. PET-MAD relaxed 480 starts of that atom, on the face and under it, and found 59 minima that leave the other atoms on their sites. DFT relaxed the lowest few of each zone, and also started in up to three shallow holes where PET-MAD has no minimum. A zone's state is the lowest that ended there. Any structure in which whole planes of the film had slid was set aside, even if lower, since these values are for the unfaulted film. PET-MAD then tried 96 bands between near minima, and 48 pushes of the atom. A top is the highest saddle that DFT converged on the lowest route that was found between two states, and was followed down on both sides. A route may begin at any site on the face whose depth is less than −0.8 Å, since moves along the face are taken to be easier. A lower state or route may exist, and a hop this near the face needn't have the bulk's barrier. Last, as a test, each buried state with a film atom over 0.6 Å off its clean site was shaken at random, by about 0.08 Å an atom, and relaxed again. One such shake can miss an unstable state.", "known_errors": ["Our check against measurements, mostly quoted ones, had only lone atoms in pure metals, with no halogen and only two on a lattice site. It added the interstitials' zero-point energies. For the deepest H's energy against the enthalpy of solution in the bulk, in 14 cases (H), rev-vdW-DF2 was off by a mean 0.11 eV (24% of their mean size), and by 21% in the changes between them, which met our mark. The first figure is 42% in RPBE, 52% in BEEF-vdW and 23% in r²SCAN+rVV10. For the face's state against the deepest, beside the enthalpy of segregation, in 15 cases (C, S, Si and H), rev-vdW-DF2 was off by a mean 0.29 eV (23% of their mean size), and by 56% in the changes between them, which missed our mark. The first figure is 25% in RPBE, 25% in BEEF-vdW and 30% in r²SCAN+rVV10. Those on a lattice site were off by 0.70 eV (50%) and 0.75 eV (79%), against measurements that we had marked beforehand as weak.", "For the barriers against measured ones, most of which are of diffusion in the bulk and were set beside the inner hop's, in 15 cases (C, H, N and O), rev-vdW-DF2 was off by a mean 0.24 eV (18% of their mean size), and by 34% in the changes between them, which missed our mark. The first figure is 17% in RPBE, 19% in BEEF-vdW and 19% in r²SCAN+rVV10.", "In random samples, the differences between a case's states and tops moved by a mean 0.01 eV (1% of their mean size) and at most 0.10 eV, in 174 cases, with two more k-points each way in rev-vdW-DF2. Lone atoms' formation energies then moved by a mean 0.01 eV (1% of their mean size) and at most 0.14 eV, in 171 cases. The Bader charges' grid wasn't tested.", "Our DFT code, a second code with its own datasets, differed on the energies between states and tops by a mean 0.02 eV (1% of their mean size) and at most 0.14 eV, in 122 cases, and in r²SCAN+rVV10 by a mean 0.02 eV (1% of their mean size) and at most 0.15 eV, in 122 cases. It didn't repeat the formation energies.", "On lattice sites, a larger slab moved those differences in rev-vdW-DF2 by a mean 0.11 eV (13% of their mean size) and at most 0.53 eV, in 18 cases, and the formation energies by a mean 0.09 eV (5% of their mean size) and at most 0.59 eV, in 20 cases.", "Between the atoms, a larger slab moved those differences in rev-vdW-DF2 by a mean 0.08 eV (4% of their mean size) and at most 0.37 eV, in 9 cases, and the formation energies by a mean 0.05 eV (4% of their mean size) and at most 0.20 eV, in 9 cases.", "With three times the starts, on the same potential, 1 of 119 states and 1 of 15 tops were new or over 0.05 eV lower."], "states": {"on the face": {"mean_formation_energy_eV": {"from": "HF less ½ H2, in the gas", "rev-vdW-DF2": -1.21, "RPBE": -0.97, "BEEF-vdW": -1.19, "r²SCAN+rVV10": -1.39, "range": "0.42 eV, 35% of their mean size", "signs": "agree"}, "in_rev-vdW-DF2": {"depth_Å": -1.63, "height_over_the_clean_face's_outermost_atoms_Å": 1.89, "nearest_neighbours_Å": {"Si": [1.65]}, "nearest_other_guest_Å": 2.47, "bader_charge_e": -0.8, "largest_move_of_a_film_atom_Å": 1.06, "strain_energy_of_the_film_without_its_guests_on_the_structures_mesh_eV": 1.52, "wavenumbers_cm-1": "207 215 587", "it_and_its_neighbours_Å": "F 0.00 0.00 1.89; Si 1.24 0.16 0.81; F -3.38 1.80 1.54; F 0.87 -2.50 1.61; F -1.63 -3.31 1.53; F 2.52 -0.45 1.60; F 1.55 1.78 1.16"}}, "shallow": {"energy_over_that_on_the_face_eV": {"rev-vdW-DF2": 3.33, "RPBE": 3.47, "BEEF-vdW": 3.41, "r²SCAN+rVV10": 3.57, "range": "0.24 eV, 7% of their mean size", "signs": "agree"}, "in_rev-vdW-DF2": {"depth_Å": 1.66, "height_over_the_clean_face's_outermost_atoms_Å": -2.06, "nearest_neighbours_Å": {"Si": [1.72], "Ni": [2.13]}, "nearest_other_guest_Å": 4.5, "bader_charge_e": -0.89, "largest_move_of_a_film_atom_Å": 1.25, "strain_energy_of_the_film_without_its_guests_on_the_structures_mesh_eV": 2.35, "wavenumbers_cm-1": "194 227 479", "it_and_its_neighbours_Å": "F 0.00 0.00 -2.06; Si 0.42 -0.34 -0.43; Ni -1.61 -0.07 -3.45; F -1.21 2.32 1.60; F 2.35 -1.40 1.69; F -0.02 -2.73 1.73; F -3.49 0.51 1.59; F 3.75 2.91 1.48"}}, "deep": {"energy_over_that_on_the_face_eV": {"rev-vdW-DF2": 3.58, "RPBE": 3.68, "BEEF-vdW": 3.69, "r²SCAN+rVV10": 3.92, "range": "0.34 eV, 9% of their mean size", "signs": "agree"}, "in_rev-vdW-DF2": {"depth_Å": 2.29, "height_over_the_clean_face's_outermost_atoms_Å": -2.32, "nearest_neighbours_Å": {"Si": [1.68], "Ni": [2.1]}, "nearest_other_guest_Å": 4.25, "bader_charge_e": -0.91, "largest_move_of_a_film_atom_Å": 0.75, "strain_energy_of_the_film_without_its_guests_on_the_structures_mesh_eV": 3.44, "wavenumbers_cm-1": "183 263 532", "it_and_its_neighbours_Å": "F 0.00 0.00 -2.32; Si 0.60 -0.47 -3.82; Ni -1.39 -0.98 -1.09; F -3.42 -3.46 1.73; F -0.10 0.04 1.93; F -2.72 -0.94 1.87; F 1.83 1.88 1.85; F 1.38 -3.51 1.54"}}}, "doubts": ["Some of these results are doubtful; see the notes after them."], "notes_on_the_results": {"doubts": ["The state on the face isn't the lowest that was found. A structure with one of the film's atoms moved by over 1.5 Å lies 0.71 eV lower, in rev-vdW-DF2 on the structures' mesh, and such structures weren't sought for themselves.", "The shallow state has a whole plane of the film shifted sideways by 0.4 Å, so its energy may depend on the slab's size.", "The shallow state isn't the lowest that was found. A structure with one of the film's atoms moved by over 1.5 Å lies 0.59 eV lower, in rev-vdW-DF2 on the structures' mesh, and such structures weren't sought for themselves.", "The deep state has a whole plane of the film shifted sideways by 0.3 Å, so its energy may depend on the slab's size.", "The deep state isn't the lowest that was found. A structure with one of the film's atoms moved by over 1.5 Å lies 0.57 eV lower, in rev-vdW-DF2 on the structures' mesh, and such structures weren't sought for themselves.", "The top before the deep state has a whole plane of the film shifted sideways by 0.5 Å, so its energy may depend on the slab's size.", "The top before the deep state has a minimum on its outer side that lies 0.18 eV under that side's state, so the barrier from there is that much higher."]}, "run_times": ["rev-vdW-DF2 single points on a crystal at several volumes in VASP (8 atoms): 1,259 s on 16 vCPUs (AMD EPYC).", "RPBE single points on a crystal at several volumes in VASP (8 atoms): 200 s on 16 vCPUs (AMD EPYC).", "BEEF-vdW single points on a crystal at several volumes in VASP (8 atoms): 592 s on 16 vCPUs (AMD EPYC).", "r²SCAN+rVV10 single points on a crystal at several volumes in VASP (8 atoms): 719 s on 16 vCPUs (AMD EPYC).", "a search with the learned potential PET-MAD, 10 runs (56 to 62 atoms): 22 to 8,350 s each on 16 vCPUs (AMD EPYC, Intel Xeon).", "rev-vdW-DF2 relaxation of a slab in VASP, with the learned potential PET-MAD choosing the steps, 28 runs (56 to 62 atoms): 316 to 1,968 s each on 16 vCPUs (AMD EPYC, Intel Xeon).", "rev-vdW-DF2 single point on a slab in VASP, with Bader's charges by critic2, 9 runs (56 to 62 atoms): 396 to 806 s each on 16 vCPUs (AMD EPYC, Intel Xeon).", "RPBE, BEEF-vdW and r²SCAN+rVV10 single points on a slab in VASP, 6 runs (56 to 62 atoms): 1,984 to 3,727 s each on 16 vCPUs (AMD EPYC, Intel Xeon).", "rev-vdW-DF2 test for spin in VASP (56 atoms): 1,442 s on 16 vCPUs (AMD EPYC).", "rev-vdW-DF2 test for spin, force constants of a guest, and single point without it in VASP, 6 runs (62 atoms): 1,523 to 2,437 s each on 16 vCPUs (AMD EPYC, Intel Xeon).", "rev-vdW-DF2 band between two minima in VASP, with the learned potential PET-MAD choosing the steps (62 atoms): 13,057 s on 32 vCPUs (AMD EPYC).", "rev-vdW-DF2 search for a saddle in VASP, with the learned potential PET-MAD choosing the steps, 5 runs (62 atoms): 1,113 to 1,685 s each on 16 vCPUs (AMD EPYC, Intel Xeon).", "rev-vdW-DF2 relaxations from a saddle's two sides in VASP, with the learned potential PET-MAD choosing the steps (62 atoms): 2,581 s on 16 vCPUs (AMD EPYC).", "rev-vdW-DF2 relaxation of a molecule, and its single points in four functionals, in VASP, 2 runs (2 atoms): 132 to 278 s each on 16 vCPUs (AMD EPYC, Intel Xeon)."]}